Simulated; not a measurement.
{"formula": "Co2Ge3Te3", "space_group": "R-3", "property": "point defect", "of": {"defect": "N on Te's site", "site": ["Te", "18f", 0.0545, 0.601, 0.6014]}, "method": {"name": "r²SCAN supercell at one k-point, searched from several starting structures in PBEsol, corrected for its size, and set against HSE06's band edges", "program": "VASP 6.6.1, with our DFT code for the band edges and the permittivity, and pydefect 0.10.1 for the correction", "known_error": "Twenty-four acceptors' levels were 0.26 eV from measured ones on average, and mostly too deep; formation energies were 0.5 eV off for Schottky and Frenkel pairs, nearly all in halides, and a like calculation of neutral oxygen vacancies was 0.8 eV off."}, "notes": ["N₂ is taken as no richer than at 1000 K and 1 bar, and all else is at 0 K."], "caution": "Some of these results are doubtful; see the notes after them.", "structure": {"cell": {"a": 12.328, "c": 15.104}, "sites": [["Co", "6c", 0, 0, 0.2444], ["Co", "18f", 0.0013, 0.499, 0.2472], ["Ge", "18f", 0.0052, 0.8407, 0.1609], ["Ge", "18f", 0.0509, 0.782, 0.4488], ["Te", "18f", 0.018, 0.1791, 0.3344], ["Te", "18f", 0.0545, 0.601, 0.6014]], "relaxed_in": "r²SCAN", "starting_structure": "a calculated one from the Materials Project"}, "values": {"host_band_gap_eV": 1.1, "stable_charges": [3, 0, -1], "further_charges_may_be_stable": true, "transition_levels": [{"charges": "+3/0", "above_valence_band_eV": 0.13, "below_conduction_band_eV": 0.97}, {"charges": "0/-1", "above_valence_band_eV": 0.64, "below_conduction_band_eV": 0.46}], "formation_energy_with_fermi_level_at_valence_band_top_eV": {"+3": 3.79, "+2": 3.92, "+1": 4.11, "0": 4.17, "-1": 4.81}, "formation_energy_with_fermi_level_in_mid_gap_eV": 4.17, "growth_for_these_energies": {"favours_the_defect": "most", "chemical_potentials_from_elements_at_0_K_eV": {"N": -1.03, "Te": -0.25}, "in_equilibrium_with": ["elemental Ge", "N₂ gas at 1000 K and 1 bar", "solid CoGe (structure by analogy)"]}, "unpaired_electrons": {"+3": 0, "0": 1, "-1": 0}, "capture_of_a_carrier": {"charge_before": -1, "captures": "hole", "zero_phonon_line_eV": 0.64, "relaxation_energy_eV": 0.6, "mean_phonon_energy_meV": 11, "huang_rhys_factor": 55.0, "classical_barrier_to_nonradiative_capture_eV": 0.0, "emission_peak_if_radiative_eV": null, "emission_width_at_300_K_eV": null}}, "ground_state": {"method": "r²SCAN", "program": "our DFT code", "energy_above_hull_meV_per_atom": 0, "magnetic_order": "none"}, "notes_on_the_results": {"notes": ["Charges from +3 to −1 were calculated, in a supercell of 64 atoms whose images lie 12.3 Å apart. There, at one mean-value k-point, away from Γ, VASP relaxed 18 defect structures with PBEsol, and then, with r²SCAN, the best at each charge that the defect held. A relaxation stops, often at its first step in the second functional, once it is predicted to gain under 4 meV more in the first or 8 meV in the second, and that gain is counted. One that runs out of steps may have up to 50 meV left. The size correction (after Kumagai and Oba) uses a static permittivity of 30. Of two sites it is on the one that is lowest at a charge of −1, by 0.18 eV in PBEsol. Its other charges were started only there, and on another site its levels may differ.", "Aligned by the mean electrostatic potential, HSE06's valence-band top lies 0.13 eV below r²SCAN's, and its conduction-band bottom 0.28 eV above r²SCAN's, whose gap is 0.68 eV with the supercell's settings. These values leave out spin–orbit coupling, which narrows the ground state's gap by 0.02 eV. Unless it is said below, a deep level stays put while those edges move, so its depth changes by that edge's shift.", "The level (+3/0) takes more than one electron at once, but there the charge +2 lies 0.01 eV higher and +1 lies 0.06 eV higher, so near that a negative U isn't shown.", "At a charge of −1, it has 2 Ge at 2.01 to 2.10 Å and 1 Co at 2.17 Å, where Te had 2 Co at 2.53 Å and 2 Ge at 2.75 to 2.93 Å (of which 1 Co is now 3.21 Å away), and lies 0.6 Å off the site. At a charge of 0, with one unpaired electron and 79% of the atoms' spin on two Co and one N, it has 1 Ge at 1.99 Å and 2 Co at 2.01 Å, where Te had 2 Co at 2.53 Å and 2 Ge at 2.75 to 2.93 Å (of which 1 Ge is now 4.01 Å away), and lies 0.7 Å off the site. At a charge of +3, it has 2 Co at 1.69 to 1.73 Å, where Te had 2 Co at 2.53 Å and 2 Ge at 2.75 to 2.93 Å (of which 2 Ge are now 3.61 to 4.04 Å away), and lies 0.9 Å off the site.", "At a charge of −1 the defect can capture a hole from the valence-band top, which frees 0.64 eV. The atoms then move, by 12.1 amu^½ Å in mass-weighted distance, and give 0.60 eV to phonons, so the emission peaks at 0.03 eV. By the forces that set off that motion, the phonons' mean energy is 11 meV, and so the Huang–Rhys factor is 55. That makes the band 0.19 eV wide at half its height in the cold, and 0.42 eV at 300 K. The two states' parabolas cross 0.00 eV up, which is the classical barrier to capture without light. Any error in HSE06's gap passes into these energies. Stiff modes rule the phonons' mean energy, so the Huang–Rhys factor is a lower bound. By these energies so much of what the capture frees goes to phonons that it would hardly give light, so its peak and width are only for information. In our tests in GaN, this method's emission peaks were 0.15 to 0.9 eV too low.", "That near the valence-band top, and at so high a charge, (+3/0) may not lie in the gap at all, given the error of the correction for the cell's size.", "The level (+3/0) lies inside r²SCAN's own valence band, and would leave the gap if it moved with that edge to HSE06's. Only the nearest neighbours are listed, so longer bonds may be left out. HSE06 may make the gap of a non-magnetic compound of Co far too wide, as it does pyrite's by over 1 eV, so levels may lie nearer one edge or both than is given. The edges' error also passes into the formation energies of charged states, and of those with a shallow or localised carrier.", "The remaining notes are on the crystal's structure and ground state.", "Without spin–orbit coupling, a narrow gap in r²SCAN of a compound of Sb, Te, Hg or Tl can be too wide as well as too narrow."]}, "run_times": {"this_property": ["Our DFT code, HSE06 single point with band energies (32 atoms, 3×3×3 k-mesh, bands at 4 k-points): 8.6 min on 32 vCPUs (AMD EPYC).", "Our DFT code, HSE06 single point (32 atoms, 3×3×3 k-mesh): 4.8 min on 32 vCPUs (AMD EPYC).", "Our DFT code, r²SCAN single point with band energies (32 atoms, 32 k-points, bands at 4 k-points): 13 s on 16 vCPUs (AMD EPYC).", "Our DFT code, r²SCAN DFPT Γ-point phonons, permittivity and Born charges with their ground state (32 atoms, 54 k-points, further k-points of its own for the field's response): 16 min on 16 vCPUs (AMD EPYC).", "pydefect, finite-size charge corrections, 21 runs: 2 to 3 s each on 4 vCPUs (AMD EPYC), summing to 53 s.", "Its runs, timed or not, include those on the perfect crystal, and any on an element, but not those behind its hull of competing phases."]}}